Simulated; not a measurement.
{"title": "The resistivity that dilute I adds to Al", "method": "Plane-wave PAW DFT in our DFT code, at 570 eV with a Fermi–Dirac smearing of 0.1 eV. In a small cell of 64 sites, r²SCAN relaxed each defect from one or more shaken starts with no symmetry, and the lowest end was searched for lower electronic and magnetic states in each functional but LAK, which is run without spin, and only where r²SCAN finds no moment. A moment that gains under 0.01 eV is dropped. That form, and up to two within 0.2 eV of it, were then relaxed with their symmetry held in a large cell of 216 sites at the crystal's own lattice, which chose between them. The resistivity is that of a lone defect in the infinite metal, to all orders in the large cell's self-consistent potential (on 4×4×4 k-points), and is averaged over its equivalent sites and orientations. One at.% is one defect for each 100 of the crystal's atoms. PBEsol, RPBE and LAK take the same structure, scaled to their own volume of the crystal. It's the cold, dilute limit, with no phonons, clusters or Kondo effect, and with no spin–orbit coupling unless that is named.", "our tests": "In our r²SCAN tests on about ten symmetric defects in six good metals, a denser mesh or a smearing of 0.04 eV changed the resistivity by at most 2%, and a cell of half the size by at most 4% (or 5% for one very weak scatterer). On 28 impurities' places, about twice as many fresh starts of the same kinds found nothing lower by more than about 0.01 eV, but other kinds of start often did. The functionals' spread is no bound on the error. Where H, B, C, N, O, F, P, S, Cl or Ar stands for a host atom, it was also searched from farther off that site. That found a lower form or pair at about one site in five, as their records say. Other guests had that search only in a few roomy hosts. About 600 of the searched sites also had a wider search in VASP, which led to a still lower form or pair at about 4% of them, so some of the rest probably have one too.", "lab check": "This method passed its lab check on elemental metals. The main method differed from the measured residual resistivities of 67 solutes and vacancies, in 12 elemental metals, by 30% on average, where our limit for passing is 35%. The 6 vacancies were off by a factor of 1.6 on average (5 too high), and the 12 solutes in cobalt by a factor of 1.6 on average (11 too low). The worst was a magnetic solute, too low by a factor of 4.9 in r²SCAN, but within a quarter in three other functionals. The main method differed from 6 less certain values, among them Ru's only two, by a factor of 2.3 on average. We found no measurement for Rh, Ir or a compound.", "host": {"formula": "Al", "structure": "fcc", "space group": "Fm-3m (225)", "a, b and c in r²SCAN, Å": [3.995, 3.995, 3.995]}, "defects": [{"defect": "I on the Al site", "the added resistivity in the dilute limit, in µΩ·cm per at.%, as a mean over directions": {"r²SCAN": 3.81, "PBEsol": 3.16, "RPBE": 3.17, "LAK": 3.89}, "the methods' range, as % of their mean": 21, "that resistivity from the small cell, in r²SCAN": {"relaxed": 3.76, "with the host's atoms left on their sites": 3.73}, "the relaxed defect, in r²SCAN": {"nearest atoms' distances from it, Å (and those of their sites in the perfect crystal)": ["12 Al at 2.96 (2.83)"], "largest move of a host atom, Å": 0.14, "swelling of the crystal at a fixed number of sites, Å³, from the stress": 20.0}, "search": {"starts": 1}, "doubts": ["Some of these results are doubtful; see the notes after them."], "notes_on_the_results": {"doubts": ["Its r²SCAN energy of formation is about 0.3 eV lower than in the small cell, and so may not have converged."]}}], "series": ["The resistivity of I in place of an atom in conductors for wiring", "The resistivity of foreign atoms on the Al site of Al"], "structures, in r²SCAN": {"crystal": {"primitive vectors, Å": [[0.0, 1.9977, 1.9977], [1.9977, 0.0, 1.9977], [1.9977, 1.9977, 0.0]], "atoms, Å": ["Al 0 0 0"], "supercell, in primitive vectors": [[6, 0, 0], [0, 6, 0], [0, 0, 6]]}, "I on the Al site": {"place in the crystal, Å": [0.0, 0.0, 0.0], "nearest atoms, from there": ["I 0 0 0", "Al 2.095 2.095 0", "Al -2.095 -2.095 0", "Al 2.095 0 2.095", "Al 0 -2.095 2.095", "Al -2.095 0 -2.095", "Al 0 2.095 -2.095", "Al 0 2.095 2.095", "Al -2.095 0 2.095", "Al -2.095 2.095 0", "Al 0 -2.095 -2.095", "Al 2.095 0 -2.095", "Al 2.095 -2.095 0", "Al 0 0 3.971", "Al 0 3.971 0", "Al -3.971 0 0", "Al 3.971 0 0", "Al 0 -3.971 0", "Al 0 0 -3.971"]}}, "run_times": ["r²SCAN relaxation of the perfect crystal in our DFT code (1 atoms): 3 s on 8 vCPUs (AMD EPYC).", "r²SCAN relaxations from several starts, without symmetry, in our DFT code (64 atoms): 85 s on 16 vCPUs (AMD EPYC).", "r²SCAN search for lower electronic states in our DFT code (64 atoms): 90 s on 16 vCPUs (Intel Xeon 6975P-C).", "PBEsol stresses of the perfect crystal, for its volume, in our DFT code (1 atoms): 5 s on 8 vCPUs (AMD EPYC).", "PBEsol search for lower electronic states in our DFT code (64 atoms): 79 s on 16 vCPUs (Intel Xeon 6975P-C).", "RPBE stresses of the perfect crystal, for its volume, in our DFT code (1 atoms): 6 s on 8 vCPUs (AMD EPYC).", "RPBE search for lower electronic states in our DFT code (64 atoms): 46 s on 16 vCPUs (Intel Xeon 6975P-C).", "r²SCAN relaxation in our DFT code (216 atoms): 51 s on 16 vCPUs (Intel Xeon).", "r²SCAN residual resistivity in our DFT code, 3 runs (64 to 216 atoms): 95 to 222 s each on 16 vCPUs (AMD EPYC, AMD EPYC 9755, Intel Xeon).", "PBEsol residual resistivity in our DFT code (216 atoms): 122 s on 16 vCPUs (AMD EPYC 9R45).", "RPBE residual resistivity in our DFT code (216 atoms): 121 s on 16 vCPUs (AMD EPYC).", "LAK stresses of the perfect crystal, for its volume, in our DFT code (1 atoms): 6 s on 8 vCPUs (AMD EPYC).", "LAK residual resistivity in our DFT code (216 atoms): 314 s on 16 vCPUs (Intel Xeon 6975P-C).", "r²SCAN single point on the perfect supercell in our DFT code, 2 runs (64 to 216 atoms): 6 to 13 s each on 16 vCPUs (AMD EPYC).", "PBEsol single point on the perfect supercell in our DFT code (216 atoms): 13 s on 16 vCPUs (AMD EPYC).", "RPBE single point on the perfect supercell in our DFT code (216 atoms): 14 s on 16 vCPUs (AMD EPYC).", "r²SCAN stresses of the perfect crystal, for its volume, in our DFT code (1 atoms): 4 s on 8 vCPUs (AMD EPYC)."]}